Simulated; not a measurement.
{"formula": "MgBeSn2P4", "space_group": "I-4", "property": "point defect", "of": {"defect": "Mg on Sn's site", "site": ["Sn", "2d", 0, 0.5, 0.75]}, "method": {"name": "r²SCAN supercell at one k-point, searched from several starting structures in PBEsol, corrected for its size, and set against HSE06's band edges", "program": "VASP 6.6.1, with our DFT code for the band edges and the permittivity, and pydefect 0.10.1 for the correction", "known_error": "This sort of defect wasn't checked systematically, but donors' levels deeper than 0.1 eV were 0.4 eV from measured ones on average, and anion vacancies' 0.6 eV; formation energies were 0.5 eV off for Schottky and Frenkel pairs, nearly all in halides, and a like calculation of neutral oxygen vacancies was 0.8 eV off."}, "notes": ["Only the nearest neighbours are listed, so longer bonds may be left out.", "The remaining notes are on the crystal's structure and ground state.", "The gap in r²SCAN is typically 20 to 30% too narrow, by our tests."], "caution": "Some of these results are doubtful; see the notes after them.", "values": {"host_band_gap_eV": 1.88, "stable_charges": [0, -1, -2], "further_charges_may_be_stable": true, "transition_levels": [{"charges": "0/-1", "above_valence_band_eV": null, "below_conduction_band_eV": null}, {"charges": "-1/-2", "above_valence_band_eV": 0.33, "below_conduction_band_eV": 1.55}], "formation_energy_with_fermi_level_at_valence_band_top_eV": {"0": null, "-1": 2.87, "-2": 3.2}, "formation_energy_with_fermi_level_in_mid_gap_eV": 1.33, "growth_for_these_energies": {"favours_the_defect": "most", "chemical_potentials_from_elements_at_0_K_eV": {"Mg": -1.23, "Sn": 0.0}, "in_equilibrium_with": ["the phases into which the crystal would decompose, in its place", "elemental Sn", "solid MgSnP₂ from the Materials Project", "solid Mg₃P₂ from the Materials Project"]}, "opposite_growth": {"chemical_potentials_from_elements_at_0_K_eV": {"Mg": -1.32, "Sn": 0.0}, "in_equilibrium_with": ["the phases into which the crystal would decompose, in its place", "elemental Sn", "solid MgSnP₂ from the Materials Project", "solid MgP₄ from the Materials Project"], "adds_to_formation_energy_eV": 0.09}, "unpaired_electrons": {"-1": 1, "-2": 0}}, "structure": {"cell": {"a": 5.613, "c": 11.34}, "sites": [["Mg", "2a", 0, 0, 0], ["Be", "2c", 0, 0.5, 0.25], ["Sn", "2b", 0, 0, 0.5], ["Sn", "2d", 0, 0.5, 0.75], ["P", "8g", 0.2251, 0.2739, 0.1346]], "relaxed_in": "r²SCAN", "starting_structure": "a calculated one from the Open Quantum Materials Database"}, "ground_state": {"method": "r²SCAN", "program": "our DFT code", "energy_above_hull_meV_per_atom": 30, "magnetic_order": "none"}, "notes_on_the_results": {"notes": ["Charges from +2 to −2 were calculated, in a supercell of 48 atoms whose images lie 10.5 Å apart. There, at one mean-value k-point, away from Γ, VASP relaxed 15 defect structures with PBEsol, and then, with r²SCAN, the best at each charge that the defect held. A relaxation stops, often at its first step in the second functional, once it is predicted to gain under 4 meV more in the first or 8 meV in the second, and that gain is counted. One that runs out of steps may have up to 50 meV left. The size correction (after Kumagai and Oba) uses a static permittivity of 11.4 to 11.7 by axis. Of two sites it is on the one that is lowest at a charge of −2, by 0.32 eV in PBEsol. Its other charges were started only there, and on another site its levels may differ.", "Aligned by the mean electrostatic potential, HSE06's valence-band top lies 0.28 eV below r²SCAN's, and its conduction-band bottom 0.14 eV above r²SCAN's, whose gap is 1.46 eV with the supercell's settings. These values leave out spin–orbit coupling, which narrows the ground state's gap by 0.02 eV. Unless it is said below, a deep level stays put while those edges move, so its depth changes by that edge's shift.", "The level (0/−1) isn't given: a further hole may well be held like the one before it, but this method can't show how deeply. It isn't known whether the defect can turn positive. At a charge of −1 the hole has a wide orbital made of the band's own states, so that hole's energy is counted from the valence-band top, and moves with it from r²SCAN to HSE06.", "At a charge of −2, it has 4 P at 2.53 Å, where Sn had 4 P at 2.54 Å. At a charge of −1, with one unpaired electron and 54% of the atoms' spin on five P, it has 4 P at 2.52 to 2.57 Å, where Sn had 4 P at 2.54 Å.", "These energies put the crystal 30 meV per atom above its competing phases of other formulas, which is within the functional's error, so it is taken as level with them, which narrows the chemical potentials' range or fixes them.", "The following capture's numbers are only for information, and aren't settled, since a carrier has a wide orbital, which so small a cell confines. At a charge of −1 the defect can capture an electron from the conduction-band bottom, which frees 1.55 eV. The atoms then move, by 0.8 amu^½ Å in mass-weighted distance, and give 0.09 eV to phonons, so the emission peaks at 1.45 eV. Of that relaxation, 0.04 eV is the correction for the cell's size, mostly for the ions' polarisation beyond it. The motion and its forces are only those within the cell. They relax too little within the cell for the phonons' energy to be told from noise, but by a classical estimate the band is 0.16 eV wide at half its height at 300 K. As it came, that energy is 43 meV, for a Huang–Rhys factor of 2.2, which is only for information. The two states' parabolas cross 5.6 eV up, which is the classical barrier to capture without light. Any error in HSE06's gap passes into these energies.", "These further numbers aren't settled. By r²SCAN's own states, at +2, +1, 0, −1 and −2, (0/−1) lies 0.05 eV inside the valence band. A carrier in a wide orbital is counted from its band edge there, and moves with it from r²SCAN to HSE06. The energy of so spread a hole depends on the cell. At its one k-point, the perfect crystal's highest filled level lies 0.34 eV below the valence-band top.", "These numbers aren't settled, and are only for information. With the Fermi level at the valence-band top, the formation energy came out at 2.82 eV or less at a charge of 0. A bound isn't a run's energy, but that of the next charge with a weakly bound carrier added.", "With the Fermi level at the valence-band top, the formation energy is 3.94 eV at a charge of +2 and 3.27 eV at +1. By these runs those charges are never stable, and in a larger cell the defect may not keep them.", "With the Fermi level less than 0.27 eV below the conduction-band bottom its energy is below zero, so it would form until it had pushed the Fermi level back."]}, "run_times": {"this_property": ["Our DFT code, r²SCAN single point (8 atoms, 4×4×4 k-mesh): 4 s on 4 vCPUs (AMD EPYC).", "Our DFT code, HSE06 single point with band energies (8 atoms, 75 k-points, bands at 3 k-points): 85 s on 16 vCPUs (Intel Xeon).", "Our DFT code, r²SCAN single point with band energies (8 atoms, 5×5×5 k-mesh, bands at 4 k-points): 6 s on 4 vCPUs (Intel Xeon 6975P-C).", "Our DFT code, r²SCAN DFPT Γ-point phonons, permittivity and Born charges with their ground state (8 atoms, 75 k-points, further k-points of its own for the field's response): 62 s on 4 vCPUs (Intel Xeon Platinum 8488C).", "pydefect, finite-size charge corrections, 18 runs: 2 to 4 s each on 4 vCPUs, summing to 47 s.", "Its runs, timed or not, include those on the perfect crystal, and any on an element, but not those behind its hull of competing phases."]}}